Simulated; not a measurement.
{"formula": "Ti3Co4Sn", "space_group": "P4/mmm", "property": "orbital make-up of the electronic states", "method": {"name": "r²SCAN, with Löwdin's projections of the states", "program": "our DFT code", "known_error": "In our tests on 61 crystals, our DFT code and VASP agreed within 0.05 eV on a centre and 1 point on a share nine times in ten, but another choice of orbitals often changes a share by 10 to 60% of itself, and typically moves a centre by 0.1 eV, or by 0.3 for an early metal's d and 0.7 for a metal's p."}, "notes": ["Our DFT code projects the states on free atoms' orbitals, made orthogonal by Löwdin's method, and our own script averages over energy, so counts and shares are approximate.", "A shell's centre is the mean energy of the middle 80% of its filled states, over all its element's atoms, and its marks are the means around their 10% and 90% points. Its count includes its share of the bonds, so a formally empty shell has one too.", "Energies are from the Fermi level, and states are counted down to −12 eV, or −17 for Ti 3d, Sn 5s and Sn 5p. A shell may have gaps between its marks, so its centre is a mean and needn't be a level. Weight in a distant band can pull a mark far out, and the centre too.", "Densities of states are of both spins, and are converged to about 5%, except beside narrow peaks and in dips. Those at the Fermi level are averaged over about 0.1 eV, so beside a steep edge they take in its tail.", "The rest of the states lies in shells that aren't named, such as most elements' outer s, or in no orbital, as between the atoms. Most metals' empty p shells aren't projected on, so their neighbours' counts and shares take in part of that weight.", "These states are calculated without spin–orbit coupling, which would split Sn 5p.", "The remaining notes are on the crystal's structure and ground state.", "r²SCAN puts the magnetic metals Cr, Fe and Co too low in energy beside many of their compounds, so one that has been made can seem unstable, most of all where that element is among its competing phases.", "r²SCAN can give a metal moments that are too large, or that the real one lacks, and can choose the wrong order."], "values": {"filled_shells": {"Ti 3d": {"electrons_per_atom": 2.9, "centre_eV": -2.39, "lower_mark_eV": -4.4, "upper_mark_eV": -0.7}, "Co 3d": {"electrons_per_atom": 7.8, "centre_eV": -2.52, "lower_mark_eV": -4.0, "upper_mark_eV": -1.2}, "Sn 5s": {"electrons_per_atom": 1.4, "centre_eV": -8.96, "lower_mark_eV": -10.2, "upper_mark_eV": -4.2}, "Sn 5p": {"electrons_per_atom": 3.3, "centre_eV": -4.2, "lower_mark_eV": -6.2, "upper_mark_eV": -1.4}}, "states_at_the_fermi_level_per_eV_per_atom": 0.39, "mean_states_per_eV_per_atom_in_ranges_from_the_fermi_level": {"−1.5 to 0 eV": 0.74, "−0.3 to 0 eV": 0.33, "0 to 0.3 eV": 0.46, "0 to 1.5 eV": 1.18}, "shares_at_the_fermi_level_percent": {"Ti 3d": 62, "Co 3d": 19, "Sn 5p": 3, "the rest": 16}, "states_at_the_fermi_level_per_eV_per_atom_of_its_element": {"Ti 3d": 0.65, "Co 3d": 0.15, "Sn 5s": 0.01, "Sn 5p": 0.1}}, "structure": {"cell": {"a": 4.252, "c": 6.058}, "sites": [["Ti", "1a", 0, 0, 0], ["Ti", "1b", 0, 0, 0.5], ["Ti", "1c", 0.5, 0.5, 0], ["Co", "4i", 0, 0.5, 0.2357], ["Sn", "1d", 0.5, 0.5, 0.5]], "relaxed_in": "r²SCAN", "starting_structure": "a calculated one from the Alexandria database"}, "ground_state": {"method": "r²SCAN", "program": "our DFT code", "energy_above_hull_meV_per_atom": 16, "magnetic_order": "ferromagnetic"}, "notes_on_the_results": {"notes": ["Within 1.5 eV of the Fermi level the density of states, per eV and atom and averaged over about 0.1 eV, is highest (2.36) at +1.20 eV. Within 1.5 eV of the Fermi level it is lowest (0.29) at −0.40 eV."]}, "run_times": {"this_property": ["Our DFT code, r²SCAN single point with density of states (8 atoms, 384 k-points, 2,816-point k-mesh for the density of states, spin-polarised): 32 s on 16 vCPUs (AMD EPYC)."]}}